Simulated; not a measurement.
{"formula": "BaSn5", "space_group": "P6/mmm", "property": "relaxed structure and ground state", "method": {"name": "SCAN", "program": "VASP 6.6.1", "in_general": "The crystal is relaxed with density functional theory in VASP, a plane-wave PAW code, using SCAN, a meta-GGA functional, with spin. DFT starts from a learned potential's guess (PET-MAD or PET-OMat) where that lies near the starting structure, and from the starting structure too where the guess goes far. A few collinear magnetic orders are tried wherever a moment survives, and the relaxation keeps the starting symmetry unless such an order lowers it. All this is at 0 K, for perfectly ordered crystals, without zero-point energy, spin–orbit coupling, a Hubbard U or long-range dispersion forces. VASP gives the energies, forces and stresses, and our own optimiser moves the atoms and the cell, with the stress corrected for the finite cutoff."}, "values": {"volume_Å3_per_atom": 29.92, "density_g_per_cm3": 6.76, "formation_energy_eV_per_atom": -0.338, "band_gap_eV": 0.0, "magnetic_order": "none"}, "structure": {"cell": {"a": 5.391, "c": 7.132}, "sites": [["Ba", "1a", 0, 0, 0], ["Sn", "1b", 0, 0, 0.5], ["Sn", "4h", "1/3", "2/3", 0.2927]], "relaxed_in": "SCAN", "starting_structure": "a calculated one from the Materials Project", "before_relaxation": {"space_group": "P6/mmm", "cell": {"a": 5.387, "c": 7.313}, "sites": [["Ba", "1a", 0, 0, 0], ["Sn", "1b", 0, 0, 0.5], ["Sn", "4h", "1/3", "2/3", 0.296]]}}, "notes_on_the_results": {"notes": ["Relaxed BaSn₅: space group P6/mmm, 6 atoms in the primitive cell, 29.92 Å³ per atom, 6.76 g/cm³", "Neighbours: Ba has 14 Sn (2 at 3.57 and 12 at 3.75 Å). Sn1 has 12 Sn at 3.45 Å and 2 Ba at 3.57 Å. Sn2 has 7 Sn (1 at 2.96, 3 at 3.11 and 3 at 3.45 Å) and 3 Ba at 3.75 Å.", "Formation energy: −0.338 eV per atom, from bcc Ba (space group Im-3m) and grey Sn (space group Fd-3m).", "Magnetism: no moments. Weak ones appear on a coarse mesh of k-points, but not on the finest.", "Band gap (SCAN): none, so it is a metal. The density of states at the Fermi level, averaged over about 0.1 eV, is 0.52 per eV per atom."]}, "run_times": {"this_calculation": ["VASP, SCAN single point, 4 runs (6 atoms): from 5.9 min (48 k-points, spin-polarised, light settings) to 2.1 h (384 k-points) on 4 vCPUs (AMD EPYC), summing to 3.4 h.", "VASP, SCAN single point (6 atoms, 384 k-points, spin-polarised): 1.9 h on 16 vCPUs (AMD EPYC).", "The learned potential PET-OMat, finite-difference Hessian to precondition DFT's relaxation, 4 runs (6 atoms): 9 s each on 4 vCPUs (AMD EPYC), summing to 36 s.", "VASP, SCAN relaxation, 4 runs (6 atoms): from 6.1 min (180 k-points, 3 steps) to 99 min (384 k-points, spin-polarised, 3 steps) on 16 vCPUs (AMD EPYC), summing to 3.9 h.", "VASP, SCAN single point with band energies (6 atoms, 384 k-points, bands at 78 k-points): 43 min on 16 vCPUs (Intel Xeon).", "Together these used 118 vCPU-hours."]}}